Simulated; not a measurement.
{"formula": "La2MnIr3Ge4", "space_group": "P-4m2", "property": "magnetic ground state among collinear orders", "method": {"name": "r²SCAN", "program": "dft", "known_error": "On metals of V to Ni other than oxides and halides in our tests, it told rightly whether a magnet has a net moment or is an antiferromagnet in 82 of 96, made strong magnets' net moments 14% too large on average, and gave moments to 13 of 22 that have no magnetic order. Its competing phases and elements may have used any of our builds. Put on one zero, their energies agreed within 0.13 meV per atom in nine of ten, but about one magnetic run in fifty ended in another state."}, "notes": ["The moments are spins alone, and a site's is that within a sphere whose radius is about 0.4 of its atom's shortest bond.", "A label such as Ge3 counts that element's sites, in the structure's order.", "The values with spin–orbit coupling rest on a further run, with no atom moved and the spins started along c. All the others leave it out.", "Plain r²SCAN's moments in the antiferromagnetic metals that we tested were about right where the measured ones are large, but 1 to 2 μB too high where those are about 2 μB or less. Plain r²SCAN also gives moments, small or large, to many metals that have no magnetic order."], "caution": "Some of these results are doubtful; see the notes after them.", "structure": {"cell": {"a": 4.285, "c": 10.347}, "sites": [["La", "2g", 0, 0.5, 0.2577], ["Mn", "1a", 0, 0, 0], ["Ir", "1b", 0.5, 0.5, 0], ["Ir", "2g", 0, 0.5, 0.6228], ["Ge", "1c", 0.5, 0.5, 0.5], ["Ge", "1d", 0, 0, 0.5], ["Ge", "2g", 0, 0.5, 0.8634]], "relaxed_in": "r²SCAN", "starting_structure": "a calculated one from the Alexandria database"}, "values": {"magnetic_order": "antiferromagnetic", "kind_of_order_is_decided_in_this_method": true, "net_moment_μB_per_formula_unit": 0.0, "site_moments_μB": {"Mn": [3.69, -3.69], "Ge3": [0.05, -0.05, 0.0]}, "with_spin_orbit": {"sizes_of_spin_moments_μB": {"Mn": 3.68}}, "without_it_on_the_same_k_points": {"sizes_of_spin_moments_μB": {"Mn": 3.69}}, "list_of_orders": [{"order": "spins opposed in half of the Mn–Mn pairs at 4.30 Å and half at 10.30 Å", "energy_meV_per_magnetic_atom": -28}, {"order": "the ground state's order (spins opposed in half of the Mn–Mn pairs at 4.30 Å and all at 10.30 Å)", "energy_meV_per_magnetic_atom": -10.1}, {"order": "spins opposed in half of the Mn–Mn pairs at 4.30 Å and none at 10.30 Å", "energy_meV_per_magnetic_atom": -5.9}, {"order": "parallel spins", "energy_meV_per_magnetic_atom": 0}, {"order": "spins opposed in all of the Mn–Mn pairs at 4.30 Å and all at 10.30 Å", "energy_meV_per_magnetic_atom": 116}]}, "ground_state": {"method": "r²SCAN", "program": "dft", "energy_above_hull_meV_per_atom": 30}, "notes_on_the_results": {"notes": ["By their coarse meshes of k-points, the list's energies can be several meV off.", "Spins are opposed in half of the Mn–Mn pairs at 4.29 Å and in all at 6.06 Å. The spins form alternating (101) layers, 4.0 Å apart.", "This is the lowest state found from seven collinear starts. The list's distances and energies, per Mn, are from rougher runs with fewer k-points, on the structure relaxed from parallel spins. With the two compared states relaxed and with the full k-points, this state lies 34 meV per Mn below parallel spins. The order that is lowest in the list ends 2.5 meV per Mn above this one. The list leaves out further states, from +15.5 up."]}}